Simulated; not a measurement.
{"formula": "Cd3SeS2", "space_group": "Fdd2", "property": "doping limits", "method": {"name": "r²SCAN+rVV10 supercells of the charged native defects, at one k-point, corrected for their size, and set against HSE06's band edges", "program": "VASP 6.6.1, with our DFT code for the band edges and the permittivity, and pydefect 0.10.1 for the correction", "known_error": "Where two crystals' limits differed by 0.75 eV or more, the one with the lower value had reached the higher measured carrier density in 26 of 26 p-type pairs, mostly against three oxides, and 36 of 47 n-type ones, and in wide gaps the limits can be too hopeful by 0.7 eV or more."}, "notes": ["The limits are from vacancies of Cd, Se and S; interstitial Cd, Se and S; the antisites S on Cd, Se on Cd, Cd on S and Cd on Se. Net charges are in brackets, with any spin. With its electrons paired, each is taken at its usual charges, or, if it has none, at growing charges of both signs, up to one that is too great for it, and beyond 4 only as far as its ions' full charges lead. Unpaired electrons are tried where one of those states has a level for them. A listed state needn't be the defect's stable one anywhere in the gap, and at a high charge may include carriers that the host traps beside it. The supercell has 72 atoms, and its images lie 11.9 Å apart. There, at one mean-value k-point, away from Γ, VASP relaxed 78 defect structures with PBEsol, and then, with r²SCAN+rVV10, each defect's best at each charge that it held. A relaxation stops, often at its first step in the second functional, once it is predicted to gain under 4 meV more in the first or 8 meV in the second, and that gain is counted. One that runs out of steps may have up to 50 meV left. The size correction (after Kumagai and Oba) uses a static permittivity of 9.3.", "A limit is the Fermi level at which the first of these native defects costs nothing, and says nothing of whether a dopant dissolves or is shallow.", "The remaining notes are on the crystal's structure and ground state.", "The gap in r²SCAN+rVV10 is typically 20 to 30% too narrow, by our tests."], "caution": "Some of these results are doubtful; see the notes after them.", "values": {"host_band_gap_eV": 1.89, "p_type_limit_above_valence_band_eV": -0.07, "n_type_limit_below_conduction_band_eV": -0.86, "growth_for_these_limits": "the best for each doping"}, "structure": {"cell": {"a": 8.391, "b": 25.18, "c": 11.857}, "sites": [["Cd", "16b", 0.0003, 0.2462, 0], ["Cd", "16b", 0.007, 0.0815, 0.5045], ["Cd", "16b", 0.0073, 0.4174, 0.5066], ["Se", "16b", 0.0007, 0.3317, 0.1283], ["S", "8a", 0, 0, 0.1292], ["S", "8a", 0, 0, 0.6293], ["S", "16b", 0.0004, 0.1656, 0.1284]], "relaxed_in": "r²SCAN+rVV10", "starting_structure": "a calculated one from the Alexandria database"}, "ground_state": {"method": "r²SCAN+rVV10", "program": "our DFT code", "energy_above_hull_meV_per_atom": 5, "magnetic_order": "none"}, "notes_on_the_results": {"notes": ["Aligned by the mean electrostatic potential, HSE06's valence-band top lies 0.33 eV below r²SCAN+rVV10's, and its conduction-band bottom 0.26 eV above r²SCAN+rVV10's, whose gap is 1.31 eV with the supercell's settings. The chemical potentials are bounded by the crystal's competing phases, calculated in our DFT code with r²SCAN+rVV10 at 0 K. Any lower form of its own formula is ignored. These energies put the crystal 5 meV per atom above its competing phases of other formulas, which is within the functional's error, so it is taken as level with them, which narrows the chemical potentials' range or fixes them.", "p-type limit: −0.07 eV, counted from the valence-band top into the gap, and so inside the band. Only with the Fermi level there would interstitial Cd (2+) cost nothing. By HSE06's edges that is too near the edge to tell whether p-type doping is hindered. This is with chemical potentials, counted from the elements at 0 K, of −1.45 eV for Cd, 0.00 eV for Se and −0.12 eV for S, in equilibrium with elemental Se, solid CdS from the Materials Project and solid CdSe from the Materials Project.", "In that growth, with the Fermi level at the valence-band top, the formation energies, in the order in which the donors would pin it, are 0.15 eV for interstitial Cd (2+), 0.68 eV for Se on Cd (2+), 0.74 eV for the Se vacancy (2+), 0.78 eV for the S vacancy (2+), 2.40 eV for Cd on S (4+), 2.44 eV for Cd on Se (4+), 1.54 eV for S on Cd (2+), 2.34 eV for Cd on S (3+, spin 1/2), 2.37 eV for Cd on Se (3+, spin 1/2), 1.01 eV for Se on Cd (+, spin 1/2), 2.33 eV for Cd on S (2+), 2.36 eV for Cd on Se (2+), 1.54 eV for S on Cd (+, spin 1/2) and 3.80 eV for Cd on S (+, spin 1/2). Where a defect costs more at a greater charge, by these energies it never takes that charge with the Fermi level in the gap. Interstitial Cd (2+) has 2 S at 2.56 Å and 2 Se at 2.63 Å.", "n-type limit: −0.86 eV, counted from the conduction-band bottom into the gap, and so inside the band. Only with the Fermi level there would the Cd vacancy (2−) cost nothing. This is with chemical potentials, counted from the elements at 0 K, of 0.00 eV for Cd, −1.45 eV for Se and −1.57 eV for S, in equilibrium with elemental Cd, solid CdS from the Materials Project and solid CdSe from the Materials Project.", "In that growth, with the Fermi level at the conduction-band bottom, the formation energies, in the order in which the acceptors would pin it, are 1.71 eV for the Cd vacancy (2−), 2.13 eV for the S vacancy (2−), 2.29 eV for the Se vacancy (2−), 1.55 eV for the S vacancy (−, spin 1/2), 1.74 eV for the Se vacancy (−, spin 1/2), 7.23 eV for Cd on Se (4−), 4.03 eV for interstitial S (2−), 4.18 eV for Cd on S (2−), 4.32 eV for Cd on Se (2−), 4.69 eV for interstitial Se (2−), 2.89 eV for Cd on S (−, spin 1/2), 3.01 eV for Cd on Se (−, spin 1/2), 3.02 eV for the Cd vacancy (−, spin 1/2), 4.02 eV for interstitial S (−, spin 1/2) and 4.13 eV for interstitial Se (−, spin 1/2). Where a defect costs more at a greater charge, by these energies it never takes that charge with the Fermi level in the gap. Around the Cd vacancy (2−), its 2 nearest S (at first 2.53 Å away) move about 0.2 Å inwards, and its 2 nearest Se (at first 2.63 Å away) move about 0.3 Å inwards.", "S on Cd (4+), S on Cd (3+), Se on Cd (4+) and Se on Cd (3+) are left out, since each doesn't hold that charge here, and takes electrons from the valence band or from distant atoms. Cd on S (4−), Cd on S (3−) and Cd on Se (3−) are left out, since each doesn't hold that charge here, and gives electrons to the conduction band or to distant atoms. Whether a defect holds a charge was tested only in PBEsol or r²SCAN, so a state that is left out might be held with the Fermi level between r²SCAN's band edge and HSE06's. Both limits lie beyond r²SCAN's own band edges, so such a state could pin the Fermi level sooner. A hole or an electron in a wide orbital that is made of a band's own states is taken to move with that band's edge from r²SCAN to HSE06. The formation energies above include that change, which is 0.33 eV for the Cd vacancy (−, spin 1/2), 0.51 eV for Cd on S (2−), 0.51 eV for Cd on Se (2−) and 0.51 eV for Cd on Se (4−). Far inside a band, a charge state that wasn't calculated can form first. So may one that the defect doesn't hold at the band's edge. Such a limit can therefore be too hopeful, by up to about 1 eV."]}, "run_times": {"this_property": ["Our DFT code, r²SCAN single point (24 atoms, 25 k-points): 76 s on 4 vCPUs (AMD EPYC).", "Our DFT code, r²SCAN single point (24 atoms, 75 k-points): 25 s on 16 vCPUs (AMD EPYC).", "Our DFT code, r²SCAN single point with band energies (24 atoms, 25 k-points, bands at 33 k-points): 31 s on 16 vCPUs (AMD EPYC).", "Our DFT code, r²SCAN single point with band energies (24 atoms, 25 k-points, bands at 4 k-points): 43 s on 4 vCPUs (AMD EPYC).", "Our DFT code, HSE06 single point (24 atoms, 32 k-points): 5.1 min on 32 vCPUs (AMD EPYC).", "Our DFT code, r²SCAN single point with band energies (24 atoms, 32 k-points, bands at 4 k-points): 32 s on 4 vCPUs (AMD EPYC).", "Our DFT code, r²SCAN DFPT Γ-point phonons, permittivity and Born charges with their ground state (24 atoms, 48 k-points, 160-point k-mesh for the density and further k-points of its own for the field's response): 8.0 min on 16 vCPUs (AMD EPYC).", "pydefect, finite-size charge corrections, 108 runs: 2 to 4 s each on 4 vCPUs, summing to 4.3 min.", "Its runs, timed or not, include those on the perfect crystal, and any on an element, but not those behind its hull of competing phases."]}}